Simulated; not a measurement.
{"formula": "Sc4Ni3Si", "space_group": "Pmm2", "property": "electric field gradients and quadrupole couplings", "method": {"name": "r²SCAN", "program": "our DFT code", "known_error": "In our tests on 74 crystals, 83 quadrupole couplings of various elements lay typically 10% from the measured ones, and within 25% four times in five, though small ones can be far off."}, "notes": ["The gradients are for atoms at rest. Vzz is the tensor's principal value of largest size. A coupling is the size of eQVzz/h, for the isotope's tabulated quadrupole moment Q (Stone, IAEA, INDC(NDS)-0833, 2021). A site's number counts its element's sites in the structure's order."], "caution": "Some of these results are doubtful; see the notes after them.", "values": {"sites": {"Sc1": {"Vzz_1e21_V_per_m2": 0.98, "asymmetry": 0.47, "Vzz_axis": "along b", "isotope": "45Sc", "quadrupole_coupling_size_MHz": 5.23, "highest_NQR_line_MHz": 1.1}, "Sc2": {"Vzz_1e21_V_per_m2": 0.61, "asymmetry": 0.31, "Vzz_axis": "along a", "isotope": "45Sc", "quadrupole_coupling_size_MHz": 3.26, "highest_NQR_line_MHz": 0.692}, "Sc3": {"Vzz_1e21_V_per_m2": -0.55, "asymmetry": 0.9, "Vzz_axis": "along a", "isotope": "45Sc", "quadrupole_coupling_size_MHz": 2.93, "highest_NQR_line_MHz": 0.573}, "Sc4": {"Vzz_1e21_V_per_m2": -0.31, "asymmetry": 0.18, "Vzz_axis": "along a", "isotope": "45Sc", "quadrupole_coupling_size_MHz": 1.64, "highest_NQR_line_MHz": 0.35}, "Ni1": {"Vzz_1e21_V_per_m2": -2.23, "asymmetry": 0.69, "isotope": "61Ni", "quadrupole_coupling_size_MHz": 8.75, "highest_NQR_line_MHz": 4.71}, "Ni2": {"Vzz_1e21_V_per_m2": -3.61, "asymmetry": 0.22, "isotope": "61Ni", "quadrupole_coupling_size_MHz": 14.1, "highest_NQR_line_MHz": 7.12}, "Ni3": {"Vzz_1e21_V_per_m2": 4.83, "asymmetry": 0.41, "isotope": "61Ni", "quadrupole_coupling_size_MHz": 18.9, "highest_NQR_line_MHz": 9.73}, "Si": {"Vzz_1e21_V_per_m2": 3.33, "asymmetry": 0.14}}}, "structure": {"cell": {"a": 3.429, "b": 4.028, "c": 9.783}, "sites": [["Sc", "1a", 0, 0, 0], ["Sc", "1b", 0, 0.5, 0.3003], ["Sc", "1c", 0.5, 0, 0.5098], ["Sc", "1d", 0.5, 0.5, 0.7812], ["Ni", "1a", 0, 0, 0.7217], ["Ni", "1b", 0, 0.5, 0.5733], ["Ni", "1c", 0.5, 0, 0.2151], ["Si", "1d", 0.5, 0.5, 0.0785]], "relaxed_in": "r²SCAN", "starting_structure": "a calculated one from the Alexandria database"}, "ground_state": {"method": "r²SCAN", "program": "our DFT code", "energy_above_hull_meV_per_atom": 53, "magnetic_order": "none"}, "notes_on_the_results": {"notes": ["The gradient at Ni1, Ni2 and Ni3 is less sure than the known error says. In our repeats of gradients over 0.3 × 10²¹ V/m² that passed our other checks, our DFT code's and VASP's sizes differed by over a quarter at 17 of 48 sites of Ni and 12 of 44 of Ir, against 4% of all others.", "At Ni1, Ni2, Ni3 and Si, a coarser mesh of k-points may change the gradient by up to a quarter, or by 0.04 × 10²¹ V/m² where it is small.", "Where the asymmetry is near 1, Vzz's sign and axis say little."]}, "run_times": {"this_property": ["Our DFT code, r²SCAN single point with electric field gradients, 2 runs (8 atoms): 30 s (1,400 k-points) and 46 s (2,856 k-points) on 16 vCPUs (AMD EPYC)."]}}